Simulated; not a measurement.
{"formula": "CoPO4", "space_group": "Pca2_1", "property": "electric field gradients and quadrupole couplings", "method": {"name": "r²SCAN+U (U = 2.3 eV on Co)", "program": "dft", "known_error": "In our tests on 74 crystals, none a known magnet or with a U, 83 quadrupole couplings lay typically 10% from the measured ones, but small ones can be far off, and in four salts with nearly degenerate d orbitals Fe's Mössbauer splittings were mostly 1.6 to 3 times too large."}, "notes": ["The gradients are for atoms at rest. Vzz is the tensor's principal value of largest size. A coupling is the size of eQVzz/h, for the isotope's tabulated quadrupole moment Q (Stone, IAEA, INDC(NDS)-0833, 2021). A site's number counts its element's sites in the structure's order.", "The gradients are those of the magnetic state, whose order, uneven filling of the orbitals or slight distortion can give a site a gradient or an asymmetry that the structure's symmetry forbids. Where it makes a site's atoms differ, the largest is given. An NQR line leaves out the hyperfine field of that order, which would split it.", "The remaining notes are on the crystal's structure and ground state.", "In our tests on oxides, the gap in r²SCAN with a U missed measured ones by 0.5 eV on average, and was about as often too wide as too narrow.", "r²SCAN+U can choose the wrong magnetic order, or give one to a crystal that really has none."], "caution": "Some of these results are doubtful; see the notes after them.", "values": {"sites": {"Co1": {"Vzz_1e21_V_per_m2": 18.0, "asymmetry": 0.49, "Vzz_axis": "at 51° to its shortest bond (to O)", "isotope": "59Co", "quadrupole_coupling_size_MHz": 182, "highest_NQR_line_MHz": 38.1}, "Co2": {"Vzz_1e21_V_per_m2": 16.6, "asymmetry": 0.73, "Vzz_axis": "at 50° to its shortest bond (to O)", "isotope": "59Co", "quadrupole_coupling_size_MHz": 168, "highest_NQR_line_MHz": 34.0}, "P1": {"Vzz_1e21_V_per_m2": 0.25, "asymmetry": 0.8}, "P2": {"Vzz_1e21_V_per_m2": -0.57, "asymmetry": 0.44}, "O1": {"Vzz_1e21_V_per_m2": 9.16, "asymmetry": 0.22, "isotope": "17O", "quadrupole_coupling_size_MHz": 5.67, "highest_NQR_line_MHz": 1.69}, "O2": {"Vzz_1e21_V_per_m2": 9.06, "asymmetry": 0.24, "isotope": "17O", "quadrupole_coupling_size_MHz": 5.61, "highest_NQR_line_MHz": 1.66}, "O3": {"Vzz_1e21_V_per_m2": 9.05, "asymmetry": 0.28, "isotope": "17O", "quadrupole_coupling_size_MHz": 5.6, "highest_NQR_line_MHz": 1.65}, "O4": {"Vzz_1e21_V_per_m2": 9.17, "asymmetry": 0.23, "isotope": "17O", "quadrupole_coupling_size_MHz": 5.68, "highest_NQR_line_MHz": 1.69}, "O5": {"Vzz_1e21_V_per_m2": 9.21, "asymmetry": 0.17, "isotope": "17O", "quadrupole_coupling_size_MHz": 5.7, "highest_NQR_line_MHz": 1.7}, "O6": {"Vzz_1e21_V_per_m2": 9.36, "asymmetry": 0.23, "isotope": "17O", "quadrupole_coupling_size_MHz": 5.79, "highest_NQR_line_MHz": 1.72}, "O7": {"Vzz_1e21_V_per_m2": 9.47, "asymmetry": 0.13, "isotope": "17O", "quadrupole_coupling_size_MHz": 5.86, "highest_NQR_line_MHz": 1.75}, "O8": {"Vzz_1e21_V_per_m2": 9.62, "asymmetry": 0.33, "isotope": "17O", "quadrupole_coupling_size_MHz": 5.95, "highest_NQR_line_MHz": 1.75}}}, "structure": {"cell": {"a": 10.237, "b": 5.222, "c": 13.396}, "sites": [["Co", "4a", 0.032, 0.1009, 0], ["Co", "4a", 0.2126, 0.4821, 0.2484], ["P", "4a", 0.0373, 0.6028, 0.8743], ["P", "4a", 0.2178, 0.9865, 0.6267], ["O", "4a", -0.0047, 0.5612, 0.4665], ["O", "4a", -0.0034, 0.8804, 0.8961], ["O", "4a", 0.0367, 0.4887, 0.281], ["O", "4a", 0.0706, 1.0071, 0.6052], ["O", "4a", 0.1847, 0.5886, 0.8542], ["O", "4a", 0.2072, 0.0815, 0.0348], ["O", "4a", 0.2513, 0.1438, 0.2206], ["O", "4a", 0.2531, 0.7045, 0.6457]], "relaxed_in": "r²SCAN+U (U = 2.3 eV on Co)", "starting_structure": "a calculated one from the Materials Project"}, "ground_state": {"method": "r²SCAN+U", "program": "dft", "energy_above_hull_meV_per_atom": 69, "magnetic_order": "ferrimagnetic"}, "notes_on_the_results": {"notes": ["By Löwdin's projections, Co1's d orbitals hold 6.87 electrons, and dxy + dx²−y² − (dxz + dyz)/2 − dz² is +0.65, with z along the axis of Vzz; Co2's d orbitals hold 6.87 electrons, and dxy + dx²−y² − (dxz + dyz)/2 − dz² is +0.61, with z along the axis of Vzz. These counts move charge from anions to cations, so they compare only between sites with like neighbours, and to about 0.03 electron. A positive imbalance makes Vzz more positive, but uneven p orbitals, which aren't counted, often outweigh it.", "Where the asymmetry is near 1, Vzz's sign and axis say little.", "The remaining notes are on the crystal's structure and ground state.", "Another structure of this formula, one from the Materials Project in space group Cmcm, lies 54 meV per atom below the crystal.", "Another structure of this formula, one from the Materials Project in space group Pnma, lies 47 meV per atom below the crystal.", "Its opposed Co moments are equal, as in an antiferromagnet, and it counts as ferrimagnetic only because no symmetry relates their sites.", "The electrons with a U may settle in several states, and this is the lowest that a search found in this cell."]}, "run_times": {"this_property": ["r²SCAN+U single point with electric field gradients (48 atoms, 72 k-points, spin-polarised): 1.8 min on 16 vCPUs (AMD EPYC).", "r²SCAN+U single point (48 atoms, 72 k-points, spin-polarised): 4.7 min on 16 vCPUs (Intel Xeon).", "Together these used 1.7 vCPU-hours."]}}